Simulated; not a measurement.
{"formula": "Ti2Zn", "space_group": "Cmcm", "property": "electric field gradients and quadrupole couplings", "method": {"name": "r²SCAN", "program": "dft", "known_error": "In our tests on 74 crystals, none a known magnet or with a U, 83 quadrupole couplings lay typically 10% from the measured ones, but small ones can be far off, and in four salts with nearly degenerate d orbitals Fe's Mössbauer splittings were mostly 1.6 to 3 times too large."}, "notes": ["The gradients are for atoms at rest. Vzz is the tensor's principal value of largest size. A coupling is the size of eQVzz/h, for the isotope's tabulated quadrupole moment Q (Stone, IAEA, INDC(NDS)-0833, 2021). A site's number counts its element's sites in the structure's order.", "The gradients are those of the magnetic state, whose order, uneven filling of the orbitals or slight distortion can give a site a gradient or an asymmetry that the structure's symmetry forbids. Where it makes a site's atoms differ, the largest is given. An NQR line leaves out the hyperfine field of that order, which would split it.", "The remaining notes are on the crystal's structure and ground state.", "r²SCAN can give a metal moments that are too large, or that the real one lacks, and can choose the wrong order."], "caution": "Some of these results are doubtful; see the notes after them.", "values": {"sites": {"Ti1": {"Vzz_1e21_V_per_m2": 2.74, "asymmetry": 0.29, "isotope": "49Ti", "quadrupole_coupling_size_MHz": 16.4, "highest_NQR_line_MHz": 3.48}, "Ti2": {"Vzz_1e21_V_per_m2": 0.97, "asymmetry": 0.42, "isotope": "49Ti", "quadrupole_coupling_size_MHz": 5.78, "highest_NQR_line_MHz": 1.22}, "Zn": {"Vzz_1e21_V_per_m2": -2.32, "asymmetry": 0.94, "Vzz_axis": "along b", "isotope": "67Zn", "quadrupole_coupling_size_MHz": 6.84, "highest_NQR_line_MHz": 1.83}}}, "structure": {"cell": {"a": 2.815, "b": 14.898, "c": 4.594}, "sites": [["Ti", "4c", 0, 0.1101, 0.25], ["Ti", "4c", 0, 0.7821, 0.25], ["Zn", "4c", 0, 0.4486, 0.25]], "relaxed_in": "r²SCAN", "starting_structure": "a calculated one from the Open Quantum Materials Database"}, "ground_state": {"method": "r²SCAN", "program": "dft", "energy_above_hull_meV_per_atom": 31, "magnetic_order": "antiferromagnetic"}, "notes_on_the_results": {"notes": ["At Ti1 and Ti2, a coarser mesh of k-points may change the gradient by up to a quarter, or by 0.04 × 10²¹ V/m² where it is small.", "Where the asymmetry is near 1, Vzz's sign and axis say little.", "The remaining notes are on the crystal's structure and ground state.", "The crystal lies 31 meV per atom above another structure of this formula, one from the Materials Project in space group I4/mmm."]}, "run_times": {"this_property": ["r²SCAN single point with electric field gradients, 2 runs (6 atoms, spin-polarised): 1.7 min (2,000 k-points) and 2.3 min (4,160 k-points) on 16 vCPUs (AMD EPYC)."]}}